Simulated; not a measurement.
{"formula": "CaZr(SO4)3", "space_group": "R3c", "property": "point defect", "of": {"defect": "Nb on Zr's site"}, "method": {"name": "r²SCAN supercell at one k-point, searched from several starting structures in PBEsol, corrected for its size, and set against HSE06's band edges", "program": "VASP 6.6.1, with our DFT code for the band edges and the permittivity, and pydefect 0.10.1 for the correction"}, "notes": ["Charges from +1 to −3 were calculated, in a supercell of 102 atoms whose images lie 9.4 Å apart. There, at one mean-value k-point, away from Γ, VASP relaxed 21 defect structures with PBEsol, and then, with r²SCAN, the best at each charge that the defect held. A relaxation stops, often at its first step in the second functional, once it is predicted to gain under 4 meV more in the first or 8 meV in the second, and that gain is counted. One that runs out of steps may have up to 50 meV left. The size correction (after Kumagai and Oba) uses a static permittivity of 7.2 to 7.4 by axis.", "Each charge's spin was chosen at a k-point that splits degenerate levels, and in PBEsol unless another came close there, so a higher one may be the true one. Only the nearest neighbours are listed, so longer bonds may be left out.", "The remaining notes are on the crystal's structure and ground state.", "The gap in r²SCAN is typically 20 to 30% too narrow, by our tests."], "caution": "Some of these results are doubtful; see the notes after them.", "structure": {"cell": {"a": 8.993, "c": 23.618}, "sites": [["Ca", "6a", 0, 0, -0.0044], ["Zr", "6a", 0, 0, 0.2075], ["S", "18b", 0.0682, 0.3731, 0.2728], ["O", "18b", 0.0283, 0.2073, 0.5582], ["O", "18b", 0.0747, 0.2132, 0.2585], ["O", "18b", 0.0958, 0.4373, 0.6237], ["O", "18b", 0.1906, 0.4527, 0.3218]], "relaxed_in": "r²SCAN", "starting_structure": "a calculated one from the Materials Project"}, "values": {"stable_charges": null, "transition_levels": null}, "ground_state": {"method": "r²SCAN", "program": "our DFT code", "energy_above_hull_meV_per_atom": 2, "magnetic_order": "none"}, "notes_on_the_results": {"notes": ["The band edges are HSE06's, by our DFT code, 5.9 eV apart. Aligned by the mean electrostatic potential, HSE06's valence-band top lies 0.84 eV below r²SCAN's, and its conduction-band bottom 0.36 eV above r²SCAN's, whose gap is 4.70 eV with the supercell's settings. Unless it is said below, a deep level stays put while those edges move, so its depth changes by that edge's shift.", "The defect's levels aren't settled, since at a charge of −2 and −3 a run didn't finish or didn't settle.", "The study goes on without counting those runs of the defect, so none of the numbers below is settled. That leaves no calculated state at a charge of −2, though one there may be stable. It may lie far lower, so any formation energy below may be far too high, and any charge beyond those that were calculated is a guess. As the Fermi level rises through the gap, the defect's charge goes from +1 to 0, then −1. (+1/0) lies 3.25 eV above the valence-band top and 2.65 eV below the conduction-band bottom. (0/−1) lies 4.34 eV above the valence-band top and 1.57 eV below the conduction-band bottom. A missing state could only deepen the donor level.", "At a charge of +1, it has 6 O at 1.99 to 2.03 Å, where Zr had 6 O at 2.07 to 2.10 Å. At a charge of 0, with one unpaired electron and 91% of the atoms' spin on one Nb, it has 6 O at 2.03 to 2.12 Å, where Zr had 6 O at 2.07 to 2.10 Å. At a charge of −1, with two unpaired electrons and 95% of the atoms' spin on one Nb, it has 6 O at 2.15 to 2.19 Å, where Zr had 6 O at 2.07 to 2.10 Å.", "Formation energy, not settled: 0.77 eV with the Fermi level in mid-gap (−2.18 eV at the valence-band top and −0.50 eV at the conduction-band bottom), under the conditions of growth that favour the defect most, with chemical potentials, counted from the elements at 0 K, of −6.46 eV for Nb and −9.55 eV for Zr, in equilibrium with elemental S, solid CaSO₄ from the Materials Project, solid Zr(SO₄)₂ from the Materials Project, solid CaS₂O₇ (structure by analogy) and solid Nb₂O₂(SO₄)₃ from the Materials Project. Where the energy is below zero, the defect would form until it had moved the Fermi level. These energies put the crystal 2 meV per atom above its competing phases of other formulas, which is within the functional's error, so it is taken as level with them, which narrows the chemical potentials' range or fixes them.", "At a charge of 0 the defect can capture a hole from the valence-band top, which frees 3.25 eV. Its luminescence isn't settled, since its levels aren't, so these numbers are only for information. The atoms then move, by 3.2 amu^½ Å in mass-weighted distance, and give 1.19 eV to phonons, so the emission peaks at 2.06 eV. Of that relaxation, 0.43 eV is the correction for the cell's size, mostly for the ions' polarisation beyond it. The motion and its forces are only those within the cell. By the forces that set off that motion, the phonons' mean energy is 99 meV, and so the Huang–Rhys factor is 12. That makes the band 0.81 eV wide at half its height in the cold, and 0.83 eV at 300 K. The two states' parabolas cross 0.89 eV up, which is the classical barrier to capture without light. Any error in HSE06's gap passes into these energies.", "At a charge of −2 and −3 at least one starting structure didn't settle, or rearranged the whole cell, and is left out. Where Nb has a partly filled d or f shell, its levels are less sure, since r²SCAN misplaces such a shell."], "on_the_method": {"known_error": "Twenty donors' levels were 0.15 eV from measured ones on average, but the seven deeper than 0.1 eV were 0.4 off and the worst 1.4; formation energies were 0.5 eV off for Schottky and Frenkel pairs, nearly all in halides, and a like calculation of neutral oxygen vacancies was 0.8 eV off."}}, "run_times": {"this_property": ["Our DFT code, r²SCAN single point (34 atoms, 16 k-points): 9 s on 4 vCPUs (AMD EPYC).", "Our DFT code, HSE06 single point (34 atoms, 16 k-points): 2.1 min on 16 vCPUs (Intel Xeon).", "Our DFT code, r²SCAN single point with band energies (34 atoms, 50 k-points, bands at 4 k-points): 22 s on 16 vCPUs (Intel Xeon).", "Our DFT code, r²SCAN DFPT Γ-point phonons, permittivity and Born charges with their ground state (34 atoms, 16 k-points, further k-points of its own for the field's response): 83 s on 16 vCPUs (AMD EPYC).", "pydefect, finite-size charge corrections, 19 runs: 2 to 4 s each on 4 vCPUs, summing to 42 s.", "Its runs, timed or not, include those on the perfect crystal, and any on an element, but not those behind its hull of competing phases."]}}